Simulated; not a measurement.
{"formula": "NaClO3", "space_group": "P2_13", "property": "lattice thermal conductivity", "of": {"temperature_K": 300}, "method": {"name": "the phonons' Boltzmann equation with three-phonon, four-phonon and isotope scattering, and wave-like tunnelling between branches, on forces from r²SCAN", "program": "The DFT code, phono3py 4.13 and FourPhonon 1.3, with our own scripts for the force constants", "known_error": "In our tests near 300 K, some in PBEsol, crystals that were too anharmonic for this method or had imaginary modes came out at 0.3 to 4 times the measured value."}, "notes": ["Wavevectors q are in the reciprocal axes of the conventional cell.", "The remaining notes are on the crystal's structure and ground state.", "The gap in r²SCAN is typically 20 to 30% too narrow, by our tests."], "caution": "Some of these results are doubtful; see the notes after them.", "structure": {"cell": {"a": 6.538}, "sites": [["Na", "4a", 0.0693, 0.0693, 0.0693], ["Cl", "4a", 0.4152, 0.4152, 0.4152], ["O", "12b", 0.0008, 0.1994, 0.4064]], "relaxed_in": "r²SCAN", "starting_structure": "a measured one from the Crystallography Open Database"}, "values": {"conductivity_W_per_m_K": null}, "ground_state": {"method": "r²SCAN", "program": "dft", "energy_above_hull_meV_per_atom": 121, "magnetic_order": "none"}, "notes_on_the_results": {"notes": ["The conductivity isn't settled, since the calculation gives its phonons a mean width of 8.2% of their frequencies, which is too wide for the method, whose limit is 8%. That width may be the method's error, since the crystal has stiff bonds, with phonons up to 1032 cm⁻¹, and where such bonds swing, as in a molecular ion, this method can overstate four-phonon scattering. Without four-phonon scattering, whose calculated rates are unsure once they are so high, the mean width would be 2.6%. The fitted force constants give no imaginary phonon.", "The solution itself came to 1.14 W/(m K), as a mean over directions. That and the figures below may be far off, and count as no values. In our tests, crystals that were too anharmonic mostly came out at 0.4 to 0.9 times their measured conductivities, but CuI at 4 times. The force constants were fitted to the forces in 70 randomly displaced supercells, with Born charges found by perturbation theory with r²SCAN.", "The heat capacity is 2.19 MJ/(m³ K). In displacements as large as classical thermal motion's, the cubic forces are 16% of the harmonic ones. The strongest bonds set that figure, which says little of a loosely held atom. Over all the modes, most of which carry little heat, the phonons' widths are on average 8.2% of their frequencies, and would be 2.6% without four-phonon scattering. Four-phonon collisions make 25% of the scattering of those that carry the heat.", "Half of the heat is carried by phonons below 43 cm⁻¹, and nine tenths below 76, in a spectrum that reaches 1032 and whose widest gap runs from 621 to 938. Half is carried by free paths of over 10 nm, in modes that hold 0.70% of the heat capacity. Half is carried by phonons that are faster than 2.2 km/s, and half by those that live longer than 4.0 ps. These medians follow whichever modes still carry the heat, so more scattering can raise them.", "By frequency, in steps of 20 cm⁻¹ from zero, the shares of the heat are 12, 29, 35, 15, 3 and 2%, with 4% above 120. By branch, counted from the lowest at each wavevector, the first 6 carry 38, 26, 23, 4, 1 and 1%, and the other 54 together 7%.", "These are the 8 modes with the largest shares of the heat on this mesh of 343 wavevectors, each with its number of equivalent wavevectors, its frequency, speed and lifetime, and their joint share: branch 1 at q = (1/7, 1/7, 0), ×12, 24 cm⁻¹, 2.3 km/s, 13 ps, 7.5%; branch 3 at q = (1/7, 1/7, 0), ×12, 44 cm⁻¹, 4.1 km/s, 4.1 ps, 7.4%; branch 3 at q = (1/7, 0, 0), ×6, 34 cm⁻¹, 4.6 km/s, 5.6 ps, 7.3%; branch 1 at q = (1/7, 0, 0), ×6, 16 cm⁻¹, 2.2 km/s, 23 ps, 7.3%; branch 2 at q = (1/7, 0, 0), ×6, 16 cm⁻¹, 2.2 km/s, 16 ps, 4.5%; branch 3 at q = (1/7, 1/7, 1/7), ×8, 54 cm⁻¹, 4.0 km/s, 4.2 ps, 4.2%; branch 2 at q = (1/7, 1/7, 0), ×12, 30 cm⁻¹, 2.8 km/s, 4.1 ps, 3.4%; branch 2 at q = (2/7, 1/7, 1/7), ×24, 47 cm⁻¹, 2.5 km/s, 3.0 ps, 3.0%. The modes nearest Γ also stand for the longer waves that the mesh misses, so their shares, and those of the lowest frequencies, depend on the mesh. The four-phonon rates are sampled at random, so the lifetime and share of a mode that is scattered mostly that way can be far off.", "It would be 35% higher without four-phonon scattering, the same with one isotope of each element, and the same by relaxation times, which treat every collision as resisting the flow. Tunnelling between modes gives 33% of it, or 0.38 W/(m K), which is left out of the shares of the heat above. Our own correction for the longest sound waves, which phono3py's mesh samples poorly, gives 11% of the conductivity. In grains of 100 nm, whose walls scatter every phonon, it is 1.03 W/(m K), or 90% as much. That includes 0.38 W/(m K) of tunnelling, which was calculated again with the walls' scattering added to the modes' widths. Of the heat in those grains, tunnelling aside, half is carried below 46 cm⁻¹ and nine tenths below 81, and the lowest three branches carry 84%. Tunnelling isn't calculated again for the mean values without four-phonon scattering and with one isotope of each element, but is held at 0.38 W/(m K).", "By the fitted force constants, the lowest optical mode at Γ is 71 cm⁻¹, with 49% of its kinetic energy on O, 29% on Cl and 22% on Na; and the lowest mode of the waves that double the cell, at X, is 52 cm⁻¹, moving the atoms mostly across the wavevector, with 48% of its kinetic energy on O, 31% on Cl and 22% on Na. A mode can be low because its atoms are heavy, so these shares needn't show which atom is held most loosely.", "At 300 K its phonons are strongly damped. Heat then also shifts their frequencies, which is left out, and can change the value by a third or more. The widths and the four-phonon share may be too high, and the conductivity too low, since the crystal has stiff bonds, with phonons up to 1032 cm⁻¹, and where such bonds swing, as in a molecular ion, this method can overstate four-phonon scattering.", "A separate calculation of its harmonic spectrum, by frozen waves, found no imaginary mode at its own wavevectors."]}, "run_times": {"this_property": ["Drawing of randomly displaced supercells: 2 s on 4 vCPUs (AMD EPYC).", "r²SCAN single point, 68 runs: from 5 s (60 atoms, 2×2×2 k-mesh) to 20 s (100 atoms, 2×2×2 k-mesh) on 16 vCPUs, summing to 12 min.", "r²SCAN single point, 6 runs (60 atoms, 4 k-points): 10 to 20 s each on 4 vCPUs (AMD EPYC), summing to 1.7 min.", "r²SCAN DFPT permittivity and Born charges with their ground state (20 atoms, 32 k-points, further k-points of its own for the field's response): 7 s on 16 vCPUs (AMD EPYC).", "phono3py and FourPhonon, phonon Boltzmann transport with three-phonon scattering and randomly sampled four-phonon processes, after a fit of force constants to given forces (20 atoms, 343 three-phonon q-points): 2.5 min on 16 vCPUs (Intel Xeon).", "Together these used 4.0 vCPU-hours."]}}